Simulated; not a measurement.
{"formula": "Zn3BeTe4", "space_group": "I-42m", "property": "point defect", "of": {"defect": "interstitial Te"}, "method": {"name": "HSE06 supercell at one k-point, with the atoms held where r²SCAN+rVV10 left them after a search in PBEsol, and corrected for its size", "program": "VASP 6.6.1, with our DFT code for the band gap and the permittivities, and pydefect 0.10.1 for the correction"}, "notes": ["Charges from +2 to −2 were calculated, in a supercell of 48 atoms whose images lie 11.2 Å apart. There, at one mean-value k-point, away from Γ, VASP relaxed 16 defect structures with PBEsol, and then, with r²SCAN+rVV10, the best at each charge that the defect held. A relaxation stops, often at its first step in the second functional, once it is predicted to gain under 4 meV more in the first or 8 meV in the second, and that gain is counted. One that runs out of steps may have up to 50 meV left. The size correction (after Kumagai and Oba) uses a static permittivity of 9.8 to 9.9 by axis.", "Each charge's spin was chosen at a k-point that splits degenerate levels, and in PBEsol unless another came close there, so a higher one may be the true one. Only its likeliest places were calculated, so a lower one may have been missed. Only the nearest neighbours are listed, so longer bonds may be left out.", "The remaining notes are on the crystal's structure and ground state.", "The gap in r²SCAN+rVV10 is typically 20 to 30% too narrow, by our tests.", "With spin–orbit coupling a gap in r²SCAN+rVV10 is usually too narrow, so it needn't be nearer the real one than the gap without."], "caution": "Some of these results are doubtful; see the notes after them.", "structure": {"cell": {"a": 5.972, "c": 11.918}, "sites": [["Zn", "2a", 0, 0, 0], ["Zn", "4d", 0, 0.5, 0.25], ["Be", "2b", 0, 0, 0.5], ["Te", "8i", 0.2368, 0.2368, 0.3802]], "relaxed_in": "r²SCAN+rVV10", "starting_structure": "a calculated one from the Alexandria database"}, "values": {"host_band_gap_eV": 2.78, "stable_charges": [1, 0, -2], "transition_levels": [{"charges": "+1/0", "above_valence_band_eV": 0.34, "below_conduction_band_eV": 2.45}, {"charges": "0/-2", "above_valence_band_eV": 2.39, "below_conduction_band_eV": 0.4}]}, "ground_state": {"method": "r²SCAN+rVV10", "program": "our DFT code", "energy_above_hull_meV_per_atom": 6, "magnetic_order": "none"}, "notes_on_the_results": {"notes": ["VASP then ran HSE06 on six of the defect's structures and on the perfect cell, with the atoms held. Those are the states that were stable in r²SCAN or might become so, and the hybrid hasn't tested any other charge. The valence-band top is the perfect cell's highest level, moved by r²SCAN's step from its k-point to the true top, and the gap of 2.8 eV is HSE06's by our DFT code. These values leave out spin–orbit coupling, which narrows the ground state's gap by 0.27 eV.", "As the Fermi level rises through the gap, the defect's charge goes from +1 to 0, then −2. (+1/0) lies 0.34 eV above the valence-band top and 2.45 eV below the conduction-band bottom. (0/−2) lies 2.39 eV above the valence-band top and 0.40 eV below the conduction-band bottom. It takes more than one electron at once (negative U), and there the charge −1 lies 0.10 eV higher.", "Counting from the valence-band top, the study from r²SCAN+rVV10's energies, in the same gap, has (+1/0) at 0.36 eV; (0/−2) at 2.30 eV.", "At a charge of −2, it has 3 Zn at 2.54 Å, and 3 Te atoms have moved 0.7 to 0.8 Å away from it. At a charge of 0, it has 1 Zn at 2.46 Å and 2 Te at 2.78 to 3.00 Å, and one Te atom has moved 1.1 Å away from it. At a charge of +1, with one unpaired electron and 65% of the atoms' spin on two Te, it has 2 Zn at 2.54 to 2.91 Å and 1 Te at 2.69 Å, and one Te atom has moved 1.2 Å away from it.", "HSE06 often makes so wide a gap too narrow, by a few tenths of an eV or, in the widest, by over 2 eV, so levels may lie further from one edge or both than is given, and one just inside the true gap may be missed."], "on_the_method": {"known_error": "This sort of defect wasn't checked systematically, but donors' levels deeper than 0.1 eV were 0.3 eV from measured ones on average, and anion vacancies' 0.5 eV."}}, "run_times": {"this_property": ["Our DFT code, r²SCAN single point, 2 runs (8 atoms): 8 s (200 k-points) and 13 s (75 k-points) on 4 vCPUs.", "Our DFT code, r²SCAN single point with band energies, 2 runs (8 atoms, 75 k-points): 8 s (bands at 25 k-points) and 21 s (bands at 49 k-points) on 4 vCPUs.", "Our DFT code, HSE06 single point with band energies (8 atoms, 75 k-points, bands at 4 k-points): 79 s on 16 vCPUs (AMD EPYC).", "Our DFT code, r²SCAN single point with band energies (8 atoms, 5×5×5 k-mesh, bands at 4 k-points): 10 s on 4 vCPUs (AMD EPYC).", "Our DFT code, r²SCAN DFPT Γ-point phonons, permittivity and Born charges with their ground state (8 atoms, 75 k-points, 7×7×7 k-mesh for the density and further k-points of its own for the field's response): 51 s on 16 vCPUs (AMD EPYC).", "pydefect, finite-size charge corrections, 33 runs: 2 to 5 s each on 4 vCPUs (AMD EPYC), summing to 85 s.", "Its runs, timed or not, include those on the perfect crystal, and the semilocal search for the defect's structures."]}}